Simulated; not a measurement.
{"material": "Au₂Bi on GaAs(110)", "family": "metallic compounds on III–V and II–VI semiconductors", "design": {"semiconductor": "GaAs", "face": "(110)", "contact": "Au2Bi"}, "name": "Au₂Bi on GaAs(110)", "semiconductor": "GaAs", "semiconductor_face": "(110)", "contact": "Au2Bi", "contact_structure": "relaxed from COD 9013900", "contact_space_group": "Fd-3m", "spin": "none, so any magnetic order is left out", "terminating_element": null, "segregated_element": null, "method": "Periodic cells of alternating semiconductor and contact, each with two interfaces and its own orientation of the contact, which takes the strain. The learned potential PET-MAD chose each cell's endings and arrangement. Our DFT code then relaxed all but the semiconductor's middle in r²SCAN (PAW, 480 eV). A barrier joins r²SCAN's Fermi level to the bulk's HSE06 band edges through the electrostatic potential in that middle, with spin–orbit coupling in the valence edge. It and the interface energy are means of the cell's two interfaces. The interface energy is against the bulk semiconductor and the strained contact, whose strain energy is the learned potential's, at the chemical potentials given, and against the pure element for any added atoms. A relaxation has settled once its forces are under 0.12 eV/Å and the next step promises under 0.03 eV, or once they are under 0.35 eV/Å and two steps have gained under 0.03 eV.", "check_against_measurements": {"summary": "This method failed its comparison with measurements on such contacts. Against 47 published barriers of cleanly laid contacts on III–V crystals, nearly all pure metals and two on an antimony-covered face, it was 0.30 eV off (root mean square), and 0.19 eV too low on average. The difference between two contacts on one crystal was 0.22 eV off, which is worse than the 0.17 eV of predicting none, though the difference between two semiconductors under one metal did beat that. These compounds, the ordered alloys and interface energies are unchecked. So these values are this method's, and aren't known to be a real contact's.", "properties": {}}, "notes": ["arsenic's chemical potential is against its layers as r²SCAN relaxed them, which lie much further apart than in grey arsenic", "every interface is clean and at 0 K; the search lets the outer 3 to 4 Å of each crystal mix, which for a reactive metal can take up most or all of the contact, as that may be only 11 Å thick", "the search is short and can miss the lowest arrangement, and the barriers have no image lowering or band bending", "the k-mesh is shifted to leave out the zone's centre, so states at a band's very edge aren't sampled; a negative barrier means that the Fermi level lies in the band, and its size is rough", "VASP supplied the band edges' small steps from the k-mesh to the true extrema, and the spin–orbit shift"], "electron_barrier_eV": 0.69, "hole_barrier_eV": 0.54, "hse06_band_gap_eV": 1.23, "interface_energy_J_per_m2": 0.64, "values_are": "means over the cells", "cells_without_a_result": 0, "barrier_standard_error_eV": 0.1, "barrier_standard_error_is": "from the 0.14 eV by which such a contact's cells usually scatter", "chemical_potentials_against_the_elements_eV": {"Ga": -0.45, "As": -0.45, "Au": 0.02, "Bi": 0.02}, "cells": [{"contact_face": "(110)", "contact_strains_percent": [-0.1, -0.1], "area_angstrom2": 45.5, "formula": "As26Au16Bi8Ga27", "electron_barrier_eV": 0.76, "hole_barrier_eV": 0.47, "interface_energy_J_per_m2": 0.62, "rough_electron_barriers_at_the_semiconductors_upper_and_lower_faces_from_the_field_in_its_middle_eV": [0.69, 0.82], "k_mesh": [6, 4, 1], "largest_force_eV_per_angstrom": 0.095, "relaxation_settled": true, "thickest_mixed_layer_angstrom": 0.0, "contact_atoms": 24, "contact_atoms_over_3.6_angstrom_from_the_semiconductors": 13, "structure_from_the_learned_potential": {"lattice_angstrom": [[0.0, 5.671, 0.0], [-8.019, 0.0, 0.0], [3.182, -0.37, 38.579]], "species": ["Au", "Au", "Bi", "Au", "Au", "Bi", "Au", "Ga", "As", "As", "Ga", "As", "Ga", "As", "Ga", "Ga", "Ga", "As", "As", "Ga", "As", "Ga", "As", "Ga", "As", "Ga", "As", "Ga", "As", "Ga", "As", "Ga", "As", "Ga", "As", "Ga", "As", "Ga", "As", "Ga", "As", "Ga", "As", "Ga", "As", "Ga", "As", "As", "As", "Ga", "Ga", "Ga", "Ga", "As", "As", "As", "As", "Ga", "Ga", "Ga", "Au", "Bi", "Au", "Bi", "Au", "Au", "Au", "Au", "Au", "Bi", "Bi", "Au", "Au", "Au", "Au", "Bi", "Bi"], "cartesian_positions_angstrom": [[-7.69, 0.717, -16.471], [-3.376, 3.661, -16.124], [-6.379, 3.129, -15.045], [-1.067, 4.576, -14.727], [-1.684, 1.761, -14.439], [-4.07, 5.748, -14.256], [-7.075, 0.776, -13.555], [-1.939, 2.907, -12.209], [-7.943, 4.433, -12.071], [-4.06, 4.138, -12.004], [-6.153, 2.712, -11.995], [-1.998, 1.457, -10.13], [-3.987, 5.656, -10.049], [-6.012, 1.386, -9.958], [-0.029, 5.69, -9.96], [-2.016, 2.807, -8.053], [-5.997, 2.862, -8.003], [-3.99, 4.263, -8.023], [-0.016, 4.232, -8.003], [-4.01, 0.0, -6.015], [-6.015, 1.418, -6.015], [0.0, 0.0, -6.015], [-2.005, 1.418, -6.015], [-2.005, 2.835, -4.01], [-4.01, 4.253, -4.01], [-6.015, 2.835, -4.01], [0.0, 4.253, -4.01], [0.0, 0.0, -2.005], [-2.005, 1.418, -2.005], [-4.01, 0.0, -2.005], [-6.015, 1.418, -2.005], [-6.015, 2.835, 0.0], [0.0, 4.253, 0.0], [-2.005, 2.835, 0.0], [-4.01, 4.253, 0.0], [-4.01, 0.0, 2.005], [-6.015, 1.418, 2.005], [0.0, 0.0, 2.005], [-2.005, 1.418, 2.005], [-2.005, 2.835, 4.01], [-4.01, 4.253, 4.01], [-6.015, 2.835, 4.01], [0.0, 4.253, 4.01], [0.0, 0.0, 6.015], [-2.005, 1.418, 6.015], [-4.01, 0.0, 6.015], [-6.015, 1.418, 6.015], [-4.014, 4.236, 7.996], [-8.021, 4.259, 8.027], [-6.028, 2.836, 8.023], [-1.998, 2.832, 8.031], [-4.022, 5.673, 9.962], [-8.012, 5.68, 10.03], [-6.008, 1.435, 10.049], [-2.015, 1.404, 10.046], [-4.02, 4.286, 11.97], [-0.016, 4.176, 11.992], [-2.059, 2.806, 12.063], [-6.008, 2.778, 12.13], [-3.68, 5.925, 13.766], [-5.805, 1.516, 14.258], [-0.108, 5.504, 14.412], [-2.03, 1.995, 14.442], [-5.608, 3.956, 15.762], [-2.555, 4.432, 15.611], [-0.406, 2.926, 16.555], [-4.105, 0.895, 16.452], [-6.21, 1.856, 17.945], [-6.409, 4.751, 18.406], [-3.236, 3.206, 18.275], [-1.163, 0.47, 17.992], [-4.063, 0.456, 19.277], [-0.262, 2.982, 19.523], [-2.28, 4.543, 20.86], [-2.161, 1.652, 21.098], [-7.372, 0.34, 20.965], [-5.39, 3.168, 21.041]]}, "structure_relaxed_in_r2scan": {"lattice_angstrom": [[0.0, 5.671, 0.0], [-8.019, 0.0, 0.0], [3.092, -0.408, 38.552]], "species": ["Au", "Au", "Bi", "Au", "Au", "Bi", "Au", "Ga", "As", "As", "Ga", "As", "Ga", "As", "Ga", "Ga", "Ga", "As", "As", "Ga", "As", "Ga", "As", "Ga", "As", "Ga", "As", "Ga", "As", "Ga", "As", "Ga", "As", "Ga", "As", "Ga", "As", "Ga", "As", "Ga", "As", "Ga", "As", "Ga", "As", "Ga", "As", "As", "As", "Ga", "Ga", "Ga", "Ga", "As", "As", "As", "As", "Ga", "Ga", "Ga", "Au", "Bi", "Au", "Bi", "Au", "Au", "Au", "Au", "Au", "Bi", "Bi", "Au", "Au", "Au", "Au", "Bi", "Bi"], "cartesian_positions_angstrom": [[-7.562, 0.703, -16.442], [-3.401, 3.615, -16.026], [-6.394, 3.12, -15.099], [-1.09, 4.597, -14.729], [-1.698, 1.773, -14.437], [-4.099, 5.76, -14.214], [-7.11, 0.791, -13.558], [-1.957, 2.924, -12.198], [-7.949, 4.419, -12.086], [-4.086, 4.128, -11.976], [-6.163, 2.682, -12.018], [-2.011, 1.449, -10.131], [-4.001, 5.649, -10.04], [-6.016, 1.389, -9.947], [-0.03, 5.693, -9.982], [-2.014, 2.81, -8.054], [-6.003, 2.861, -8.002], [-3.992, 4.259, -8.012], [-0.017, 4.236, -8.014], [-4.01, 0.0, -6.015], [-6.015, 1.418, -6.015], [0.0, 0.0, -6.015], [-2.005, 1.418, -6.015], [-2.005, 2.835, -4.01], [-4.01, 4.253, -4.01], [-6.015, 2.835, -4.01], [0.0, 4.253, -4.01], [0.0, 0.0, -2.005], [-2.005, 1.418, -2.005], [-4.01, 0.0, -2.005], [-6.015, 1.418, -2.005], [-6.015, 2.835, 0.0], [0.0, 4.253, 0.0], [-2.005, 2.835, 0.0], [-4.01, 4.253, 0.0], [-4.01, 0.0, 2.005], [-6.015, 1.418, 2.005], [0.0, 0.0, 2.005], [-2.005, 1.418, 2.005], [-2.005, 2.835, 4.01], [-4.01, 4.253, 4.01], [-6.015, 2.835, 4.01], [0.0, 4.253, 4.01], [0.0, 0.0, 6.015], [-2.005, 1.418, 6.015], [-4.01, 0.0, 6.015], [-6.015, 1.418, 6.015], [-4.007, 4.242, 8.003], [-8.017, 4.266, 8.022], [-6.02, 2.841, 8.017], [-1.995, 2.836, 8.03], [-4.003, 5.673, 9.982], [-8.011, 5.704, 10.023], [-5.993, 1.439, 10.032], [-2.013, 1.427, 10.046], [-3.995, 4.318, 12.018], [-0.028, 4.188, 11.954], [-2.047, 2.781, 12.11], [-6.01, 2.841, 12.062], [-3.655, 5.932, 13.855], [-5.814, 1.558, 14.157], [-0.005, 5.496, 14.363], [-1.969, 1.973, 14.457], [-5.622, 3.892, 15.853], [-2.43, 4.42, 15.69], [-0.338, 2.847, 16.539], [-4.141, 0.837, 16.43], [-6.191, 1.856, 17.956], [-6.524, 4.797, 18.431], [-3.203, 3.182, 18.324], [-1.316, 0.457, 17.972], [-4.152, 0.388, 19.291], [-0.297, 2.989, 19.503], [-2.226, 4.574, 20.924], [-2.204, 1.66, 21.017], [-7.296, 0.354, 20.983], [-5.554, 3.167, 20.954]]}}, {"contact_face": "(100)", "contact_strains_percent": [6.0, -0.1], "area_angstrom2": 68.2, "formula": "As39Au28Bi16Ga39", "electron_barrier_eV": 0.62, "hole_barrier_eV": 0.61, "interface_energy_J_per_m2": 0.66, "k_mesh": [6, 2, 1], "largest_force_eV_per_angstrom": 0.09, "relaxation_settled": true, "thickest_mixed_layer_angstrom": 0.0, "contact_atoms": 44, "contact_atoms_over_3.6_angstrom_from_the_semiconductors": 32, "structure_from_the_learned_potential": {"lattice_angstrom": [[0.0, 5.671, 0.0], [-12.029, 0.0, 0.0], [2.851, -0.005, 40.761]], "species": ["Au", "Au", "Au", "Au", "Bi", "Bi", "Au", "Au", "Au", "Au", "Bi", "Bi", "Ga", "Ga", "As", "As", "Ga", "As", "As", "As", "As", "Ga", "Ga", "Ga", "Ga", "Ga", "Ga", "As", "As", "As", "Ga", "As", "Ga", "As", "Ga", "As", "Ga", "As", "Ga", "As", "Ga", "As", "Ga", "As", "Ga", "As", "Ga", "As", "Ga", "As", "Ga", "As", "Ga", "As", "Ga", "As", "Ga", "As", "Ga", "As", "Ga", "As", "Ga", "As", "Ga", "As", "Ga", "As", "Ga", "As", "Ga", "As", "As", "As", "As", "Ga", "Ga", "Ga", "Ga", "Ga", "Ga", "As", "As", "As", "As", "Ga", "Ga", "Ga", "As", "As", "Bi", "Bi", "Au", "Au", "Au", "Au", "Bi", "Bi", "Au", "Au", "Au", "Au", "Bi", "Bi", "Au", "Au", "Au", "Au", "Bi", "Bi", "Au", "Au", "Au", "Au", "Bi", "Bi", "Au", "Au", "Au", "Au", "Bi", "Bi"], "cartesian_positions_angstrom": [[-11.744, 0.979, -16.643], [-8.264, 1.144, -16.582], [-5.458, 0.571, -16.482], [-2.522, 0.525, -16.404], [-10.03, 3.607, -15.786], [-4.007, 3.684, -15.68], [-1.395, 2.289, -14.479], [-6.566, 2.202, -14.436], [-7.465, 5.031, -14.516], [-0.538, 5.116, -14.442], [-10.01, 0.995, -14.063], [-3.976, 0.784, -13.7], [-1.992, 2.823, -12.051], [-6.029, 2.847, -12.041], [-8.005, 4.295, -12.126], [-0.013, 4.278, -12.106], [-10.017, 2.884, -11.982], [-4.002, 4.252, -11.952], [-2.019, 1.407, -10.038], [-5.995, 1.412, -10.041], [-10.021, 1.427, -10.016], [-8.005, 5.691, -10.069], [-0.01, 5.687, -10.06], [-4.007, 5.646, -9.952], [-6.029, 2.83, -8.027], [-1.987, 2.83, -8.027], [-10.022, 2.845, -8.011], [-8.02, 4.267, -8.046], [-12.025, 4.265, -8.041], [-4.008, 4.226, -7.982], [0.0, 0.0, -6.015], [-2.005, 1.418, -6.015], [-8.019, 0.0, -6.015], [-10.024, 1.418, -6.015], [-4.01, 0.0, -6.015], [-6.015, 1.418, -6.015], [-10.024, 2.835, -4.01], [0.0, 4.253, -4.01], [-6.015, 2.835, -4.01], [-8.019, 4.253, -4.01], [-2.005, 2.835, -4.01], [-4.01, 4.253, -4.01], [-8.019, 0.0, -2.005], [-10.024, 1.418, -2.005], [-4.01, 0.0, -2.005], [-6.015, 1.418, -2.005], [0.0, 0.0, -2.005], [-2.005, 1.418, -2.005], [-6.015, 2.835, 0.0], [-8.019, 4.253, 0.0], [-2.005, 2.835, 0.0], [-4.01, 4.253, 0.0], [-10.024, 2.835, 0.0], [-12.029, 4.253, 0.0], [-4.01, 0.0, 2.005], [-6.015, 1.418, 2.005], [0.0, 0.0, 2.005], [-2.005, 1.418, 2.005], [-8.019, 0.0, 2.005], [-10.024, 1.418, 2.005], [-2.005, 2.835, 4.01], [-4.01, 4.253, 4.01], [-10.024, 2.835, 4.01], [-12.029, 4.253, 4.01], [-6.015, 2.835, 4.01], [-8.019, 4.253, 4.01], [0.0, 0.0, 6.015], [-2.005, 1.418, 6.015], [-8.019, 0.0, 6.015], [-10.024, 1.418, 6.015], [-4.01, 0.0, 6.015], [-6.015, 1.418, 6.015], [-4.011, 4.226, 7.979], [-8.026, 4.265, 8.039], [-12.026, 4.267, 8.044], [-10.027, 2.844, 8.012], [-1.99, 2.833, 8.026], [-6.033, 2.833, 8.027], [-4.013, 5.645, 9.95], [-0.015, 5.69, 10.064], [-8.009, 5.682, 10.059], [-6.002, 1.406, 10.037], [-2.025, 1.411, 10.037], [-10.025, 1.423, 10.017], [-4.013, 4.25, 11.946], [-10.037, 2.874, 11.99], [-6.022, 2.823, 12.051], [-1.992, 2.847, 12.035], [-0.014, 4.296, 12.123], [-8.008, 4.266, 12.104], [-4.064, 0.781, 13.699], [-10.068, 0.959, 14.046], [-0.605, 5.009, 14.51], [-7.484, 5.156, 14.409], [-6.631, 2.32, 14.486], [-1.478, 2.198, 14.426], [-4.052, 3.662, 15.7], [-10.019, 3.577, 15.771], [-2.58, 0.544, 16.45], [-5.524, 0.531, 16.409], [-11.803, 1.153, 16.554], [-8.331, 0.979, 16.628], [-1.002, 3.796, 17.309], [-7.005, 3.717, 17.297], [-4.068, 2.254, 18.256], [-9.946, 2.249, 18.521], [-4.061, 5.112, 18.656], [-10.334, 5.116, 18.372], [-1.086, 0.95, 19.47], [-7.123, 0.862, 19.473], [-11.606, 3.51, 20.401], [-5.707, 3.484, 20.264], [-2.659, 3.43, 20.444], [-8.651, 3.974, 20.416], [-10.092, 0.847, 21.286], [-4.09, 0.877, 21.288], [-1.127, 5.151, 22.075], [-6.864, 5.117, 22.352], [-1.054, 2.291, 22.516], [-7.272, 2.254, 22.247], [-10.218, 3.697, 23.48], [-4.134, 3.761, 23.466]]}, "structure_relaxed_in_r2scan": {"lattice_angstrom": [[0.0, 5.671, 0.0], [-12.029, 0.0, 0.0], [2.849, 0.048, 40.682]], "species": ["Au", "Au", "Au", "Au", "Bi", "Bi", "Au", "Au", "Au", "Au", "Bi", "Bi", "Ga", "Ga", "As", "As", "Ga", "As", "As", "As", "As", "Ga", "Ga", "Ga", "Ga", "Ga", "Ga", "As", "As", "As", "Ga", "As", "Ga", "As", "Ga", "As", "Ga", "As", "Ga", "As", "Ga", "As", "Ga", "As", "Ga", "As", "Ga", "As", "Ga", "As", "Ga", "As", "Ga", "As", "Ga", "As", "Ga", "As", "Ga", "As", "Ga", "As", "Ga", "As", "Ga", "As", "Ga", "As", "Ga", "As", "Ga", "As", "As", "As", "As", "Ga", "Ga", "Ga", "Ga", "Ga", "Ga", "As", "As", "As", "As", "Ga", "Ga", "Ga", "As", "As", "Bi", "Bi", "Au", "Au", "Au", "Au", "Bi", "Bi", "Au", "Au", "Au", "Au", "Bi", "Bi", "Au", "Au", "Au", "Au", "Bi", "Bi", "Au", "Au", "Au", "Au", "Bi", "Bi", "Au", "Au", "Au", "Au", "Bi", "Bi"], "cartesian_positions_angstrom": [[-11.584, 1.068, -16.44], [-8.394, 1.134, -16.446], [-5.568, 0.551, -16.6], [-2.399, 0.472, -16.514], [-10.042, 3.617, -15.595], [-4.01, 3.799, -15.59], [-1.564, 2.327, -14.519], [-6.462, 2.181, -14.465], [-7.253, 5.066, -14.471], [-0.722, 5.217, -14.344], [-9.991, 0.837, -14.006], [-3.982, 0.672, -13.674], [-2.029, 2.797, -12.059], [-6.011, 2.821, -12.057], [-7.962, 4.284, -12.132], [-0.065, 4.26, -12.102], [-10.018, 2.921, -12.042], [-4.012, 4.234, -11.843], [-2.021, 1.4, -10.029], [-6.0, 1.405, -10.037], [-10.023, 1.452, -10.052], [-8.017, 5.692, -10.079], [-0.003, 5.695, -10.066], [-4.012, 5.654, -9.894], [-6.041, 2.833, -8.03], [-1.98, 2.835, -8.028], [-10.023, 2.84, -8.019], [-8.031, 4.271, -8.051], [-12.018, 4.268, -8.046], [-4.011, 4.214, -7.954], [0.0, 0.0, -6.015], [-2.005, 1.418, -6.015], [-8.019, 0.0, -6.015], [-10.024, 1.418, -6.015], [-4.01, 0.0, -6.015], [-6.015, 1.418, -6.015], [-10.024, 2.835, -4.01], [0.0, 4.253, -4.01], [-6.015, 2.835, -4.01], [-8.019, 4.253, -4.01], [-2.005, 2.835, -4.01], [-4.01, 4.253, -4.01], [-8.019, 0.0, -2.005], [-10.024, 1.418, -2.005], [-4.01, 0.0, -2.005], [-6.015, 1.418, -2.005], [0.0, 0.0, -2.005], [-2.005, 1.418, -2.005], [-6.015, 2.835, 0.0], [-8.019, 4.253, 0.0], [-2.005, 2.835, 0.0], [-4.01, 4.253, 0.0], [-10.024, 2.835, 0.0], [-12.029, 4.253, 0.0], [-4.01, 0.0, 2.005], [-6.015, 1.418, 2.005], [0.0, 0.0, 2.005], [-2.005, 1.418, 2.005], [-8.019, 0.0, 2.005], [-10.024, 1.418, 2.005], [-2.005, 2.835, 4.01], [-4.01, 4.253, 4.01], [-10.024, 2.835, 4.01], [-12.029, 4.253, 4.01], [-6.015, 2.835, 4.01], [-8.019, 4.253, 4.01], [0.0, 0.0, 6.015], [-2.005, 1.418, 6.015], [-8.019, 0.0, 6.015], [-10.024, 1.418, 6.015], [-4.01, 0.0, 6.015], [-6.015, 1.418, 6.015], [-4.011, 4.215, 7.954], [-8.035, 4.27, 8.048], [-12.019, 4.273, 8.054], [-10.028, 2.84, 8.02], [-1.98, 2.836, 8.03], [-6.043, 2.837, 8.027], [-4.013, 5.658, 9.893], [-0.007, 5.697, 10.082], [-8.02, 5.696, 10.069], [-6.004, 1.404, 10.029], [-2.024, 1.409, 10.038], [-10.029, 1.456, 10.059], [-4.016, 4.241, 11.842], [-10.035, 2.931, 12.048], [-5.992, 2.801, 12.06], [-2.021, 2.828, 12.056], [-0.068, 4.29, 12.138], [-7.956, 4.267, 12.11], [-4.048, 0.682, 13.671], [-10.072, 0.855, 14.011], [-0.786, 5.119, 14.457], [-7.297, 5.256, 14.338], [-6.458, 2.367, 14.532], [-1.576, 2.226, 14.477], [-4.021, 3.812, 15.603], [-10.038, 3.635, 15.585], [-2.463, 0.58, 16.602], [-5.615, 0.514, 16.518], [-11.671, 1.178, 16.452], [-8.458, 1.13, 16.427], [-0.753, 3.795, 17.487], [-7.187, 3.698, 17.448], [-4.095, 2.292, 18.167], [-10.024, 2.178, 18.559], [-4.013, 5.112, 18.637], [-10.136, 5.056, 18.261], [-1.048, 0.835, 19.38], [-7.266, 0.854, 19.226], [-11.606, 3.551, 20.4], [-5.602, 3.54, 20.287], [-2.601, 3.322, 20.365], [-8.597, 3.872, 20.342], [-9.943, 0.794, 21.46], [-4.122, 0.788, 21.312], [-1.172, 5.132, 22.045], [-7.051, 5.057, 22.415], [-1.062, 2.309, 22.536], [-7.183, 2.187, 22.133], [-10.077, 3.648, 23.235], [-4.397, 3.77, 23.225]]}}], "notes_on_the_results": {"notes": ["the calculated gap is 0.2 to 0.4 eV narrower than the measured one"]}, "run_times": ["structure search with the learned potential PET-MAD, 2 runs (77 to 122 atoms): 389 to 666 s each on 16 vCPUs (AMD EPYC).", "r²SCAN relaxation in our DFT code, 2 runs (77 to 122 atoms): 50 to 252 s each on 16 vCPUs (AMD EPYC).", "r²SCAN single point in our DFT code (77 atoms): 420 s on 16 vCPUs (AMD EPYC).", "r²SCAN single point in our DFT code (122 atoms): 284 s on 16 vCPUs (Intel Xeon)."]}